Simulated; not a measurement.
{"formula": "Hf3Ni2CuZn3", "space_group": "P-62m", "property": "plasma frequency and Fermi velocity", "method": {"name": "r²SCAN", "program": "The DFT code and BoltzTraP2 26.3.1", "known_error": "In our tests on 28 metals, its plasma frequencies missed the measured ones by 13% in the median and were mostly too high, most of all in the magnets Fe and FeSn, at 1.7 and 2.6 times the measured."}, "notes": ["BoltzTraP2 interpolated the bands from 154 irreducible k-points. The sums over the Fermi surface are at 300 K, without spin–orbit coupling. The plasma frequency is Drude's, unscreened. All electrons are taken to have one mean free path λ, which isn't calculated. Correlations that make electrons heavier are left out."], "structure": {"cell": {"a": 6.865, "c": 3.352}, "sites": [["Hf", "3f", 0.4126, 0, 0], ["Ni", "2d", "1/3", "2/3", 0.5], ["Cu", "1a", 0, 0, 0], ["Zn", "3g", 0.7404, 0, 0.5]], "relaxed_in": "r²SCAN", "starting_structure": "a calculated one from the Open Quantum Materials Database"}, "values": {"plasma_frequency_eV": 3.76, "rms_fermi_velocity_1e5_m_per_s": 3.49, "resistivity_times_mean_free_path_1e-16_ohm_m2": 14.4, "lowest_plasma_frequency_eV": 2.62, "highest_plasma_frequency_eV": 5.36, "resistivity_times_mean_free_path_along_best_axis_1e-16_ohm_m2": 7.54, "resistivity_times_mean_free_path_along_worst_axis_1e-16_ohm_m2": 26.3}, "ground_state": {"method": "r²SCAN", "program": "dft", "energy_above_hull_meV_per_atom": 0, "magnetic_order": "none"}, "notes_on_the_results": {"notes": ["The plasma frequency is 2.62 eV in the ab plane and 5.36 along c, with a root mean square of 3.76. On their own k-mesh, these sums have 0.68 states per eV and atom at the Fermi level.", "The resistivity times λ is 26.3 × 10⁻¹⁶ Ω m² in the ab plane and 7.54 along c, with a harmonic mean of 14.4."]}, "run_times": {"this_property": ["r²SCAN single point with band energies, 2 runs (9 atoms, 432 k-points): 24 s (bands at 64 k-points) and 34 s (bands at 154 k-points) on 4 vCPUs (AMD EPYC).", "r²SCAN single point with band energies (9 atoms, 432 k-points, bands at 320 k-points): 27 s on 16 vCPUs (AMD EPYC).", "BoltzTraP2, band interpolation and Boltzmann transport, 2 runs (9 atoms, 6 bands): 5 s (64 irreducible k-points) and 5 s (154 irreducible k-points) on 4 vCPUs.", "Together these used 12 vCPU-minutes."]}}